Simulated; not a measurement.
{"what": "Modifying a surface, as before an etch: added HBr, on a rearranged form of bare anatase TiO₂(001)", "coverage": "14 HBr molecules in the cell, which is 10.9 per nm², or 14/9 for each (1×1) cell of the unreconstructed face", "series": "The coverage changes, through 1, 2, 4, 7, 9 and 14 in the cell.", "method": "Plane-wave PAW DFT in our DFT code, with a smooth cutoff centred on 570 eV, a Γ-centred 2×2 mesh, a dipole correction, and Gaussian smearing of 0.02 eV, extrapolated to zero. Slabs and gases were relaxed in r²SCAN+rVV10. RPBE, rev-vdW-DF2 and HSE06 are single points on the r²SCAN+rVV10 structures and lattice, and of those only rev-vdW-DF2 has dispersion. The cell keeps the untreated lattice, so a modified layer can be strained. Energies have no zero-point, thermal or spin–orbit terms, and none is a barrier. Each slab's energy had a search for lower electronic states, spin-polarised ones included (a lighter one in HSE06). Each gas is the lowest of a few shapes, in each functional's own lowest spin, which needn't be the measured ground state.", "starting_surface": "Ti₃₆O₇₂, over 128.3 Å². The slab was cut from the bulk crystal, with 4 trilayers, of which the lowest 2 are held. Its back is bare and relaxed. This slab is the plain cut, which leaves out any reconstruction of the real clean face. An adsorbate can open its strained Ti–O–Ti bridges. All that, and any count in its name, describes the surface as it was first made. A further search with nothing added, on learned potentials and then in DFT, found a rearranged form, which is the start here. Its energy against the first, in eV a cell, is -0.79 in r²SCAN+rVV10, -2.06 in RPBE and -0.95 in rev-vdW-DF2. Back bonds broken: 8 Ti–O. New ones: 3 Ti–O. Atoms other than H, N, O, S and halogens that lie over 1.2 Å from the first places that they best match: 2 Ti (up to 2.6 Å). Its top, from which heights count, lies 1.7 Å above the first form's. A real surface needn't have this form.", "search": "Basin hopping with short anneals, on the learned potentials PET-MAD-XS and PET-MAD-S (1.6), which have no spin, tried 8,881 structures, with the added atoms on the surface, in its bonds and beneath it. From the lowest, 400 more were tried on another learned potential. In at least one round the lowest there didn't count, as part of its layer had come off or stood too high. The lowest from a search that began on the surface as it was first made was a start and a candidate too. The lowest structures with other added elements were also tried here, first on a learned potential. The surface's own atoms could move, but none was added or lost. A structure didn't count if a molecule had come off (but for a hydride that hydrogen bonds hold), if two like added atoms had bonded, if one lay among the held atoms, or if it stood over 6 Å above the starting top. DFT calculated 21 of them and relaxed 11, with PET-MAD-S choosing the optimiser's steps. The lowest in this cell needn't be the real surface's form, nor one that it can reach.", "known_errors": "This surface's values haven't been checked against measurements. On elemental metals, r²SCAN+rVV10 overbound 14 measured adatoms by a mean 12% of their bonds (0.41 eV), and RPBE erred by 5%. Against nine measured enthalpies of reactions among main-group gases, the bare electronic energies were off by a mean 2% (0.16 eV) in r²SCAN+rVV10, 8% in RPBE, 5% in rev-vdW-DF2 and 2% in HSE06. Against four of tungsten's fluorides, which also lack spin–orbit coupling, r²SCAN+rVV10 overbound by a mean 7% (0.9 eV). Removal energies haven't been checked against measurements, and aren't etch rates. They can jump by several eV between coverages, with how well the hole heals. Of about 1,600 whose remaining atoms another calculation also reached, a fifth were over 10% lower with the rest in its lowest known form. RPBE's removal energies can be far below the others'. In one test each on Si, TiN and HfO₂, relaxing the slabs in RPBE at its own volume raised them by 1, 5 and 19% (up to 0.65 eV), which closed under a fifth of that difference. A second search, twice as hard and from another seed, ended over 0.05 eV a cell above or below the first in 3 of 78 plain overlayers, and in 33 of 76 rebuilt layers. Those 33 differed by a median 3% of the mean reaction energy (0.04 eV), and four by over 10%. On the same structures and one k-point, VASP differed from our DFT code by a mean 0.7% in both 173 reaction energies (0.01 eV) and 100 removal energies (0.03 eV). Lower structures can still have been missed. A rebuilt layer's shift of levels depends on the structure that its search ended in, which all the methods share. In 76 such layers a second search moved it by a mean 22% (0.24 eV) in r²SCAN+rVV10, and by up to 2 eV, with a change of sign. It moved 78 plain overlayers' shifts by a mean 4%, and seven of those by 0.05 to 0.5 eV.", "lowest_structure_in_r²SCAN+rVV10": "Back bonds broken in the cell: 9. Added atoms that lie beneath a neighbour, other than H on N, O or a halogen: 3. Atoms other than H, N, O, S and halogens that lie over 1.2 Å from the starting places that they best match: 2 Ti (up to 6.2 Å; 2 lifted by over 1.5 Å, and at most 4.3). Still whole: 0 of the 14 HBr. Formed, and still on the surface: 4 H₂O (2 bonded to an atom of the surface) and 1 H₃O⁺.", "reaction_energies_eV (negative is downhill)": [{"reaction": "HBr(g) → HBr(surface, split or whole)", "mean_from_the_starting_surface": {"r²SCAN+rVV10": -0.95, "RPBE": -0.35, "rev-vdW-DF2": -0.81, "HSE06": -0.68}, "methods_on_its_sign": "they agree", "mean_from_9_to_14_in_the_cell": {"r²SCAN+rVV10": -0.5, "RPBE": -0.38, "rev-vdW-DF2": -0.47, "HSE06": -0.46}}], "taking_off_an_atom": {"about": "The energy to take one atom of the surface into the gas, alone or with ligands from within 5 Å. PET-MAD-S ranked up to 12 unlike atoms that have enough within that reach, mostly with only their own and the nearest others, and DFT relaxed what the easiest of those left behind. That had no further search, so each value is an upper bound on its reaction's energy in this cell. A lone atom was taken from a modified site. Bonds and moves are net changes, since a like atom can drop into the hole. Only these products were tried.", "from_this_surface": [{"leaves_as": "TiBr₄(g)", "its_unpaired_electrons_in_r²SCAN+rVV10": 0, "energy_eV": {"r²SCAN+rVV10": 0.68, "RPBE": -0.85, "rev-vdW-DF2": 0.51, "HSE06": -0.31}, "methods_on_the_sign": "they disagree, though the two with dispersion agree", "bonds_cut": {"Ti–O": 1}, "its_ligands": "It had 4 of its 4 ligands already.", "atoms_tried": 2, "largest_move_of_the_rest_Å": 3.34}, {"leaves_as": "H₂O(g)", "its_unpaired_electrons_in_r²SCAN+rVV10": 0, "energy_eV": {"r²SCAN+rVV10": 0.92, "RPBE": 0.69, "rev-vdW-DF2": 0.89, "HSE06": 0.86}, "methods_on_the_sign": "they agree", "bonds_cut": {"O–H": 1}, "net_bonds_gained_by_the_rest": {"O–H": 1}, "its_ligands": "It had 2 of its 2 ligands already.", "atoms_tried": 4, "largest_move_of_the_rest_Å": 2.33}]}, "the_modified_layer": {"about": "All in r²SCAN+rVV10, as means over each group. For the surface's own atoms, two numbers are the values before and after the modification. Bonds are judged by distance. A back bond joins two of the starting surface's atoms, other than H and terminal groups, and counts as broken once it's 25% longer or another atom has gone into it. ICOHP (more negative for a stronger covalent bond, and not a bond energy) and the bond order ICOBI come from our DFT code's own, still provisional projection, and compare only between bonds of the same elements. Bader's charges are left out where their basins are in doubt. Löwdin's depend on the projection, and show only trends.", "added_atoms": [{"atoms": "11 Br, bonded to 1 Ti", "height_over_those_Å": 1.62, "Bader_charge_e": -0.52, "Löwdin_charge_e": -0.28, "Br–Ti": {"length_Å": 2.427, "range_Å": [2.31, 2.6], "ICOHP_eV": -3.85, "ICOBI": 0.92}}, {"atoms": "2 Br, bonded to 2 Ti, with at least one of those over 0.6 Å above it", "height_over_those_Å": 0.18, "Bader_charge_e": -0.61, "Löwdin_charge_e": -0.34, "Br–Ti": {"length_Å": 2.681, "range_Å": [2.58, 2.83], "ICOHP_eV": -2.15, "ICOBI": 0.41}}, {"atoms": "1 Br, bonded to 1 Ti, with at least one of those over 0.6 Å above it", "height_over_those_Å": -1.19, "Bader_charge_e": -0.54, "Löwdin_charge_e": -0.32, "Br–Ti": {"length_Å": 2.442, "ICOHP_eV": -3.53, "ICOBI": 0.86}}, {"atoms": "14 H, bonded to 1 O", "height_over_those_Å": 0.07, "Bader_charge_e": 0.63, "Löwdin_charge_e": 0.4, "H–O": {"length_Å": 0.986, "range_Å": [0.97, 1.06], "ICOHP_eV": -8.85, "ICOBI": 0.72}}], "lowest_and_highest_added_atom_over_the_starting_top_Å": [-2.8, 5.23], "mean_distance_to_the_nearest_like_added_atom_Å": {"H": 2.08, "Br": 3.55}, "the_surface's_atoms": [{"atoms": "2 O, bonded to 1 H of the added atoms", "rise_Å": -0.21, "Bader_charge_e": [-1.13, -1.24], "change_of_Löwdin_charge_e": 0.0, "back_bonds_an_atom": {"before": 2.0, "kept": 2.0}, "kept_back_bonds": {"to": "Ti", "length_Å": [1.971, 2.006], "ICOHP_eV": [-5.13, -3.63], "ICOBI": [0.915, 0.516]}}, {"atoms": "1 lifted O, bonded to 1 H of the added atoms", "rise_Å": 2.28, "Bader_charge_e": [-1.08, -1.23], "change_of_Löwdin_charge_e": -0.05, "back_bonds_an_atom": {"before": 2.0, "kept": 2.0}, "kept_back_bonds": {"to": "Ti", "length_Å": [1.834, 2.005], "ICOHP_eV": [-5.81, -3.52], "ICOBI": [0.981, 0.546]}}, {"atoms": "2 O, bonded to 2 H of the added atoms", "rise_Å": -0.44, "Bader_charge_e": [-1.16, -1.24], "change_of_Löwdin_charge_e": 0.05, "back_bonds_an_atom": {"before": 2.5, "kept": 1.0, "broken": 1.5}, "kept_back_bonds": {"to": "Ti", "length_Å": [1.999, 2.118], "ICOHP_eV": [-4.14, -2.72], "ICOBI": [0.613, 0.349]}}, {"atoms": "2 lifted O, bonded to 2 H of the added atoms", "rise_Å": 3.27, "Bader_charge_e": [-1.13, -1.2], "change_of_Löwdin_charge_e": 0.04, "back_bonds_an_atom": {"before": 2.0, "kept": 0.0, "broken": 2.0}}, {"atoms": "1 lifted O, bonded to 3 H of the added atoms", "rise_Å": 3.41, "Bader_charge_e": [-1.13, -1.24], "change_of_Löwdin_charge_e": 0.14, "back_bonds_an_atom": {"before": 2.0, "kept": 0.0, "broken": 2.0}}, {"atoms": "6 Ti, bonded to 1 Br of the added atoms", "rise_Å": 0.01, "Bader_charge_e": [2.31, 2.27], "change_of_Löwdin_charge_e": -0.09, "back_bonds_an_atom": {"before": 5.0, "kept": 4.5, "broken": 0.5}, "kept_back_bonds": {"to": "O", "length_Å": [1.921, 1.931], "ICOHP_eV": [-4.65, -4.48], "ICOBI": [0.73, 0.677]}}, {"atoms": "1 Ti, bonded to 2 Br of the added atoms", "rise_Å": -0.11, "Bader_charge_e": [2.25, 2.28], "change_of_Löwdin_charge_e": -0.09, "back_bonds_an_atom": {"before": 4.0, "kept": 4.0}, "kept_back_bonds": {"to": "O", "length_Å": [1.902, 1.87], "ICOHP_eV": [-5.6, -5.31], "ICOBI": [0.951, 0.825]}}, {"atoms": "2 lifted Ti, bonded to 4 Br of the added atoms", "rise_Å": 3.66, "Bader_charge_e": [2.26, 1.98], "change_of_Löwdin_charge_e": -0.39, "back_bonds_an_atom": {"before": 4.0, "kept": 1.0, "broken": 3.0}, "kept_back_bonds": {"to": "O", "length_Å": [1.834, 2.005], "ICOHP_eV": [-5.81, -3.52], "ICOBI": [0.981, 0.546]}}], "broken_back_bonds_in_the_cell": 9, "held_by_hydrogen_bonds_alone": {"H₂O": 2, "H₃O⁺": 1}}, "levels_eV": {"about": "The edges are the highest filled and lowest empty levels on the mesh, from the vacuum over the top face. The whole slab's are often states of its untreated back, so the upper half's take only levels with a third or more of their weight above about the starting slab's middle, and can jump by 1 eV or more as a level crosses that share. They are a thin slab's, which may be surface states, and aren't the bulk's ionisation energy or electron affinity.", "edges": {"r²SCAN+rVV10": {"before": {"whole_slab": [-7.1, -4.71], "upper_half": [-7.31, -4.43]}, "after": {"whole_slab": [-7.18, -5.63], "upper_half": [-7.18, -5.63]}}, "HSE06": {"before": {"whole_slab": [-7.83, -4.29], "upper_half": [-8.03, -4.0]}, "after": {"whole_slab": [-7.66, -5.26], "upper_half": [-7.66, -5.26]}}}, "rise_of_the_vacuum_level_over_the_held_atoms'_potential": {"r²SCAN+rVV10": 0.9, "RPBE": 0.88, "rev-vdW-DF2": 0.74, "HSE06": 0.95}}, "other_structures": {"others_that_r²SCAN+rVV10_relaxed_to_within_0.01_to_0.2_eV_a_cell": 2, "some_with_other_sites_or_bonds (which needn't be the next lowest)": [{"r²SCAN+rVV10_energy_above_this_one_eV_a_cell": 3.08, "added_atoms": "9 H bonded to 1 O; 5 Br bonded to 1 H; 5 Br bonded to 1 Ti; 5 H bonded to 1 Br; 3 Br bonded to 2 Ti; 1 Br bonded to 3 Ti. Broken bonds of the surface's own: 0. New ones: 1."}]}, "structure": {"about": "Relaxed in r²SCAN+rVV10, in Cartesian Å, and without its 54 deepest atoms.", "cell": [[11.325, 0.0, 0.0], [0.0, 11.325, 0.0], [0.0, 0.0, 28.0]], "added": ["Br 11.11 4.38 17.08", "Br 4.27 3.62 15.33", "Br 11.29 1.25 14.99", "Br 8.37 3.08 14.93", "Br 2.40 6.69 14.82", "H 8.16 6.86 14.43", "H 7.09 8.69 14.25", "H 6.65 6.68 14.18", "H 1.47 2.79 13.96", "H 9.16 0.37 13.80", "Br 10.27 5.75 13.73", "H 7.71 10.23 13.70", "H 6.13 9.74 13.43", "H 9.55 10.53 12.86", "Br 5.01 5.57 12.52", "Br 4.14 9.73 12.30", "Br 3.33 1.99 12.27", "Br 0.06 9.16 12.18", "Br 10.85 2.86 11.63", "Br 1.82 5.33 11.46", "H 3.84 7.70 11.29", "Br 7.36 3.30 11.26", "Br 7.62 7.79 11.23", "H 0.28 6.96 10.60", "H 5.15 3.64 10.38", "H 9.90 4.78 9.95", "H 8.39 5.09 9.74", "H 11.29 6.76 9.05"], "others": ["Ti 10.68 3.66 14.92", "O 7.29 7.26 14.62", "O 1.29 3.74 14.13", "O 6.88 9.69 14.06", "Ti 2.91 4.70 13.74", "O 8.78 11.03 13.20", "O 3.76 7.58 10.32", "O 7.56 11.24 10.20", "O 4.24 3.74 10.02", "O 0.04 11.29 9.99", "Ti 3.98 5.69 9.88", "O 3.63 0.03 9.83", "O 11.25 7.39 9.81", "Ti 3.77 9.56 9.73", "Ti 3.64 1.83 9.73", "Ti 0.02 9.47 9.73", "Ti 11.27 1.65 9.60", "Ti 7.55 9.54 9.60", "Ti 7.48 1.59 9.57", "O 9.27 5.21 9.35", "O 1.88 9.35 9.29", "O 1.81 2.11 9.28", "O 5.65 9.44 9.25", "O 9.45 9.44 9.25", "O 5.62 1.70 9.23", "O 9.38 1.84 9.20", "O 5.56 5.82 9.08", "O 2.95 5.64 8.44", "O 11.29 5.66 7.85", "O 3.75 9.35 7.73", "O 0.01 9.41 7.71", "O 3.70 1.91 7.69", "O 7.54 9.36 7.69", "O 11.29 1.79 7.66", "O 7.50 1.83 7.65", "O 7.67 5.67 7.47", "Ti 5.95 5.64 7.30", "Ti 1.88 9.39 7.29", "Ti 5.56 1.86 7.28", "Ti 9.47 9.38 7.28", "Ti 5.60 9.38 7.28", "Ti 1.86 1.86 7.26", "Ti 9.41 1.83 7.26", "Ti 9.48 5.59 7.24", "Ti 1.63 5.62 7.20", "O 5.60 3.76 6.90", "O 1.89 11.29 6.87", "O 9.52 7.51 6.87", "O 9.41 11.27 6.86", "O 5.59 11.28 6.86", "O 5.59 7.50 6.85", "O 9.50 3.72 6.84", "O 1.82 7.52 6.84", "O 1.78 3.74 6.83"]}, "run_times": ["r²SCAN+rVV10 relaxation of the starting surface in our DFT code, with other functionals' single points, 2 runs (108 atoms): 575 to 1,186 s each on 16 vCPUs (AMD EPYC, AMD EPYC 9755).", "r²SCAN+rVV10 relaxations of a gas in our DFT code, with other functionals' single points, 3 runs (2 to 5 atoms): 189 to 800 s each on 8 vCPUs (AMD EPYC).", "relaxations with the treatment undone, on the learned potential PET-MAD-S (1.6): 53 s on 16 vCPUs (AMD EPYC 9755).", "HSE06 single points in our DFT code, from r²SCAN+rVV10's states, 2 runs (108 to 136 atoms): 47 to 136 s each on one H100.", "basin hopping on the learned potentials PET-MAD-XS and PET-MAD-S (1.6), 2 runs (136 atoms): 3,848 to 4,051 s each on 16 vCPUs (AMD EPYC).", "random changes to structures, with no calculation, 2 runs: 8 to 9 s each on 4 vCPUs (AMD EPYC, Intel Xeon).", "relaxations with a learned potential, and not DFT, 4 runs (136 atoms): 3 to 51 s each on one shared H100.", "r²SCAN+rVV10 relaxations of a coverage's candidates in our DFT code, with other functionals' single points (136 atoms): 6,591 s on 16 vCPUs (Intel Xeon 6975P-C).", "r²SCAN+rVV10 relaxations of the surfaces that products leave behind, in our DFT code, with other functionals' single points (131 atoms): 3,670 s on 16 vCPUs (AMD EPYC 9755)."]}